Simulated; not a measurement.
{"formula": "Ta4Nb5In", "space_group": "P4/mmm", "property": "optical response and colour of a metal", "method": {"name": "r²SCAN", "program": "dft", "known_error": "In our tests on 21 metals, its reflectance near 633 nm missed the measured one by 4 percentage points in the median, but by 19 to 28 in copper, TiN and AuAl₂, and in an earlier test by 38 in VN."}, "notes": ["The spectrum is that of independent particles, without local fields or spin–orbit coupling. The free electrons' damping isn't calculated, but taken as 0.1 eV. The transitions between bands are smeared by 0.1 eV, and their lifetimes, which would smooth peaks and dips, are left out.", "A reflectance is a flat surface's at normal incidence, and the colour is that of its mirror reflection in daylight. They and ε are means over polarisations. The film is free-standing and has that mean ε, and the sunlight is AM1.5G. The sphere is far smaller than the wavelength, and a value for a range is a mean over photon energy.", "The lowest plasmon is taken as the first energy at which ε₁ rises through zero with an ε₂ under 2, or under 5 if that zero is sharp. The strongest peak of energy loss can lie far higher. Over 8 eV ε₁ often grazes zero, so the plasmon can be many eV wide, and another zero could have counted. Its energy hasn't been tested against measurement."], "values": {"unscreened_plasma_energy_of_free_electrons_eV": 5.25, "least_unscreened_plasma_energy_over_polarisations_eV": 2.4, "polarisation_of_plasmon_and_onset": "across c", "lowest_plasmon_eV": 20.32, "interband_onset_eV": null, "reflectance_percent": {"450 nm": 48, "550 nm": 54, "633 nm": 60, "650 nm": 61}, "permittivity_at_633_nm": {"ε1": -6.4, "ε2": 19}, "interband_ε2": {"0.5 eV": 104, "0.75 eV": 70, "1 eV": 52, "1.25 eV": 36, "1.5 eV": 24, "2 eV": 18, "3 eV": 15, "5 eV": 17}, "plasmonic_quality_−ε1/ε2_at_633_nm": 0.33, "colour_CIELAB": {"L*": 79, "a*": 2, "b*": 6, "C*": 6}, "sunlight_absorbed_by_an_opaque_piece_percent": 35, "daylight_through_a_10_nm_film_percent": 26, "width_of_hyperbolic_range_eV": 0.0, "absorption_of_a_small_sphere_in_water_um2_per_um3": {"400 to 700 nm": 15, "700 to 1350 nm": 4.2}, "mean_interband_ε2_from_800_to_2500_nm": 53}, "structure": {"cell": {"a": 3.356, "c": 16.293}, "sites": [["Ta", "2g", 0, 0, 0.0984], ["Ta", "2g", 0, 0, 0.2995], ["Nb", "1c", 0.5, 0.5, 0], ["Nb", "2h", 0.5, 0.5, 0.2015], ["Nb", "2h", 0.5, 0.5, 0.393], ["In", "1b", 0, 0, 0.5]], "relaxed_in": "r²SCAN", "starting_structure": "a calculated one from the Alexandria database"}, "ground_state": {"method": "r²SCAN", "program": "dft", "energy_above_hull_meV_per_atom": 37, "magnetic_order": "none"}, "notes_on_the_results": {"notes": ["The free electrons' plasma energy is 5.25 eV (6.2 across c and 2.4 along c). The plasmon is given for light polarised across c, where the crystal conducts best. That polarisation's ε₁ first rises through zero at 2.22 eV, but with an ε₂ of 16 that is too damped to count as a plasmon. The lowest zero that is sharp, or has little loss, is the plasmon at 20.32 eV.", "Up to 8 eV, the mean ε₂ of the transitions between bands has a local peak of 18 at 5.1 eV. For light polarised across c, the ε₂ of the transitions between bands is already over 1 at 0.3 eV, the lowest energy that is looked at, so no onset is given. A clear window, in which it stays under 1 just above the plasmon, is looked for only where the plasmon lies under 5 eV.", "At 633 nm, depending on the polarisation, it reflects 59% across c and 63% along c, a contrast of 5 points by the unrounded values.", "The absorption of a small sphere of it in water has no strong, clear peak between 0.5 and 5 eV, but rises to 31 μm² per μm³ by 5 eV. The sphere's plasmon needs ε₁ near −3.5 and a small ε₂.", "From 2.23 eV to 2.81 eV, ε₁ is negative for one polarisation and positive for another, and that is the widest of several such stretches. But to count as hyperbolic it has to be larger in size than ε₂ in both, and no such range is 0.05 eV wide. Within that stretch it comes nearest at 2.69 eV, where ε is 1.6 + 16i across c and −1.4 + 13i along c."]}, "run_times": {"this_property": ["r²SCAN single point with independent-particle optics (10 atoms, 324 k-points, 162-point k-mesh for the optics, 167 bands, k·p interpolation between the k-points): 97 s on 4 vCPUs (AMD EPYC)."]}}